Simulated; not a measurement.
{"formula": "Ag2Ti4O9", "space_group": "C2/m", "property": "point defect", "of": {"defect": "Ag on Ti's site", "site": ["Ti", "4i", 0.3017, 0, 0.6086]}, "method": {"name": "r²SCAN supercell at one k-point, searched from several starting structures in PBEsol, relaxed in VASP, given its energies by single points in our DFT code, corrected for its size, and set against HSE06's band edges", "program": "VASP 6.6.1 for the supercells' structures, with our DFT code for their energies, our DFT code for the band edges and the permittivity, and pydefect 0.10.1 for the correction", "known_error": "This sort of defect wasn't checked systematically, but donors' levels deeper than 0.1 eV were 0.4 eV from measured ones on average, and anion vacancies' 0.6 eV, and localised holes were up to 0.8 eV too deep; formation energies were 0.5 eV off for Schottky and Frenkel pairs, nearly all in halides, and a like calculation of neutral oxygen vacancies was 0.8 eV off. All those tests but the oxygen vacancies' had VASP's energies for the supercells, and not our DFT code's. The cells weren't relaxed again in our DFT code, which would usually change the energies only slightly. A capture's relaxation and emission peak are more sensitive to that."}, "notes": ["Where Ag has a partly filled d or f shell, its levels are less sure, since r²SCAN misplaces such a shell.", "Only the nearest neighbours are listed, so longer bonds may be left out. In such a compound of Ti, HSE06's gap may be too wide as well as too narrow, and the levels' depths err with it. The edges' error also passes into the formation energies of charged states, and of those with a shallow or localised carrier.", "The remaining notes are on the crystal's structure and ground state.", "r²SCAN puts Cu's and Ag's filled d levels too high, so such a compound's gap is typically 0.8 to 1.5 eV too narrow, and can close."], "caution": "Some of these results are doubtful; see the notes after them.", "structure": {"cell": {"a": 17.57, "b": 3.721, "c": 12.132, "beta": 110.14}, "sites": [["Ag", "4i", 0.0187, 0, 0.3801], ["Ag", "4i", 0.0597, 0, 0.1585], ["Ti", "4i", 0.2564, 0, 0.8363], ["Ti", "4i", 0.3017, 0, 0.6086], ["Ti", "4i", 0.3454, 0, 0.3821], ["Ti", "4i", 0.3853, 0, 0.1445], ["O", "4i", 0.1439, 0, 0.8436], ["O", "4i", 0.1873, 0, 0.6332], ["O", "4i", 0.229, 0, 0.4209], ["O", "4i", 0.2709, 0, 0.2057], ["O", "4i", 0.3188, 0, 0.9817], ["O", "4i", 0.3437, 0, 0.7665], ["O", "4i", 0.3881, 0, 0.5509], ["O", "4i", 0.4306, 0, 0.3354], ["O", "4i", 0.4813, 0, 0.1366]], "relaxed_in": "r²SCAN", "starting_structure": "a calculated one from the Materials Cloud three-dimensional crystals database, as copied in the data set Massive Atomic Diversity"}, "values": {"host_band_gap_eV": 3.17, "stable_charges": [-1, -2, -3], "further_charges_may_be_stable": true, "transition_levels": [{"charges": "-1/-2", "above_valence_band_eV": null, "below_conduction_band_eV": null}, {"charges": "-2/-3", "above_valence_band_eV": 1.08, "below_conduction_band_eV": 2.09, "kind": "hole localised at the defect"}], "formation_energy_with_fermi_level_at_valence_band_top_eV": {"-1": null, "-2": 2.82, "-3": 3.9}, "formation_energy_with_fermi_level_in_mid_gap_eV": -0.86, "growth_for_these_energies": {"chemical_potentials_from_elements_at_0_K_eV": {"Ag": -0.07, "Ti": -9.37}, "in_equilibrium_with": ["the phases into which the crystal would decompose, in its place", "solid TiO₂ from the Materials Project", "solid Ag₃O from the Materials Project"]}, "unpaired_electrons": {"-2": 1, "-3": 0}, "capture_of_a_carrier": {"charge_before": -2, "captures": "electron", "zero_phonon_line_eV": 2.1, "relaxation_energy_eV": 0.68, "mean_phonon_energy_meV": 64, "huang_rhys_factor": 10.6, "classical_barrier_to_nonradiative_capture_eV": 0.75, "emission_peak_if_radiative_eV": 1.42, "emission_width_at_300_K_eV": 0.53}}, "ground_state": {"method": "r²SCAN", "program": "our DFT code", "energy_above_hull_meV_per_atom": 20, "magnetic_order": "none"}, "notes_on_the_results": {"notes": ["Charges from −1 to −3 were calculated, in a supercell of 90 atoms whose images lie 10.4 Å apart. There, at one mean-value k-point, away from Γ, VASP relaxed nine defect structures with PBEsol, and then, with r²SCAN, the best at each charge that the defect held. A relaxation stops, often at its first step in the second functional, once it is predicted to gain under 4 meV more in the first or 8 meV in the second, and that gain is counted. One that runs out of steps may have up to 50 meV left. The size correction (after Kumagai and Oba) uses a static permittivity of 14 to 24 by axis. Of three sites it is on the one that is lowest at a charge of −3, by 0.06 and 1.79 eV in PBEsol. Its other charges were started only there, and on another site its levels may differ. Of the four sites that Ti has, only three were calculated.", "Aligned by the mean electrostatic potential, HSE06's valence-band top lies 0.68 eV below r²SCAN's, and its conduction-band bottom 0.56 eV above r²SCAN's, whose gap is 1.93 eV with the supercell's settings. Unless it is said below, a deep level stays put while those edges move, so its depth changes by that edge's shift.", "The formation energies and levels are from single points in our DFT code with r²SCAN, at the same k-point, on the structures that VASP relaxed: the perfect cell's and the defect's at charges of −1, −2 and −3, and also as the trapped hole distorts it. The elements' energies are our DFT code's too, as the chemical potentials are. The structures, the spins, the orbitals that decide which states count, the band masses and the relaxation that follows a capture are VASP's. So are r²SCAN's own gap and band edges above, and the energy by which the perfect crystal traps a carrier, which therefore compares only roughly with the energies here.", "The level (−1/−2) isn't given: a further hole may well be held like the one before it, but this method can't show how deeply. At the level (−2/−3) the hole is localised on a single Ag (one with 4 O neighbours). Its energy is taken from the orbital that it empties, in the distorted cell with that orbital filled, since r²SCAN would spread it out, and moves with the valence-band top from r²SCAN to HSE06. It isn't known whether the defect can turn positive.", "At a charge of −3, it has 2 O at 2.06 Å, where Ti had 6 O at 1.80 to 2.19 Å, and lies 1.1 Å off the site. At a charge of −2 the defect has the localised hole. 55% of its orbital is on one Ag, with 14% in all on two O nearby. The Ag's 4 bonds to O, of 2.23 to 2.53 Å, shorten by between 0.10 and 0.22 Å.", "By these energies the crystal can't form from O₂ at 1000 K and 1 bar (−1.10 eV for O), so, of the growths that its competing phases allow, the one that needs the least of that gas is taken, whether or not it is the best. These energies put the crystal 20 meV per atom above its competing phases of other formulas, which is within the functional's error, so it is taken as level with them, which narrows the chemical potentials' range or fixes them.", "At a charge of −2 the defect can capture an electron from the conduction-band bottom, which frees 2.10 eV. The atoms then move, by 3.5 amu^½ Å in mass-weighted distance, and give 0.68 eV to phonons, so the emission peaks at 1.42 eV. Of that relaxation, 0.20 eV is the correction for the cell's size, mostly for the ions' polarisation beyond it. The motion and its forces are only those within the cell. By the forces that set off that motion, the phonons' mean energy is 64 meV, and so the Huang–Rhys factor is 11. That makes the band 0.49 eV wide at half its height in the cold, and 0.53 eV at 300 K. The two states' parabolas cross 0.75 eV up, which is the classical barrier to capture without light. Any error in HSE06's gap passes into these energies. Stiff modes rule the phonons' mean energy, so the Huang–Rhys factor is a lower bound. The electron is taken from its band's edge, though by this method it first traps itself in this crystal, by 0.26 eV, which would lower the zero-phonon line by as much. In our tests in GaN, this method's emission peaks were 0.15 to 0.9 eV too low.", "These further numbers aren't settled. By r²SCAN's own states, at −1, −2 and −3, without the trapped one, (−1/−2) lies 0.74 eV inside the valence band. A carrier in a wide orbital is counted from its band edge there, and moves with it from r²SCAN to HSE06. The energy of so spread a hole depends on the cell. At its one k-point, the perfect crystal's highest filled level lies 0.04 eV below the valence-band top.", "By this method a hole also traps itself in the perfect crystal, by 0.45 eV, so no more than the rest of its depth binds it to the defect. Whether a charge more positive than −1 is stable isn't known, since that turns on an energy that this method can't give.", "These numbers aren't settled, and are only for information. With the Fermi level at the valence-band top, the formation energy came out at 2.46 eV or less at a charge of 0 and 2.57 eV or less at −1. A bound isn't a run's energy, but that of the next charge with a weakly bound carrier added.", "With the Fermi level less than 1.87 eV below the conduction-band bottom its energy is below zero, so it would form until it had pushed the Fermi level back."]}, "run_times": {"this_property": ["Our DFT code, r²SCAN single point, 6 runs: from 19 s (30 atoms, 36 k-points) to 7.4 min (90 atoms, 1 k-point, spin-polarised, charged cell) on 4 vCPUs (Intel Xeon), summing to 12 min.", "Our DFT code, HSE06 single point with band energies (30 atoms, 36 k-points, bands at 2 k-points): 6.9 min on 16 vCPUs (Intel Xeon).", "Our DFT code, r²SCAN single point with band energies (30 atoms, 60 k-points, bands at 4 k-points): 11 s on 16 vCPUs (Intel Xeon).", "Our DFT code, r²SCAN single point with band energies (30 atoms, 60 k-points, bands at 13 k-points): 1.8 min on 4 vCPUs (Intel Xeon).", "Our DFT code, r²SCAN DFPT Γ-point phonons, permittivity and Born charges with their ground state (30 atoms, 60 k-points, 80-point k-mesh for the field's response in a reduced basis): 2.3 h on 16 vCPUs (AMD EPYC).", "pydefect, finite-size charge corrections, 18 runs: 2 to 5 s each on 4 vCPUs, summing to 48 s.", "Its runs, timed or not, include those on the perfect crystal, and any on an element, but not those behind its hull of competing phases."]}}